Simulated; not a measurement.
{"film": "Ru", "face": "Ru(0001)", "precursor": "Ru(CO)5", "co_reactants": ["O2", "CH3OH"], "about": "A calculated cycle of thermal atomic layer deposition (ALD), in growth on one face of the film itself, so it says nothing of nucleation on another material. Its values are calculated, and use a measurement only where they say so. The precursor and the process may never have been tried, and volatility wasn't calculated. * marks an adsorbed species, (g) a gas and (s) a solid. Formulas show which atoms are joined, and no multiple bonds.", "caveat": "In rev-vdW-DF2's tests of this slab with Cl, CO and an adatom, a finer k-mesh than the energies' moved an energy of adsorption by up to 0.01 eV (0.5%), a wider cell (where the site was the same) by 0.01 eV (0.6%), and more held layers by 0.07 eV (3.3%), where the percentages are of those energies' mean size.", "series": ["Thermal ALD on Ru(0001) with O2 and then CH3OH, in which the metal's precursor changes", "Thermal ALD on Ru(0001) from Ru(CO)5, in which the co-reactant changes", "Thermal ALD from Ru(CO)5 and O2 and then CH3OH, in which the film or its face changes"], "conditions": "Ru(CO)5 at 10 Pa for 2 s, then O2 at 100 Pa for 10 s, then CH3OH at 100 Pa for 10 s, each followed by 5 s in vacuum.", "method": {"slab": "The slab was cut from the crystal at rev-vdW-DF2's lattice (a = 2.711, c = 4.276 Å), and is 6.4 Å thick, with its lowest 50% of atoms held.", "dft": "Plane-wave PAW DFT in our DFT code. Each adsorbed fragment and each step was calculated alone on a slab about 11 to 14 Å wide. Learned potentials proposed poses and paths, and rev-vdW-DF2 gave the structures and the adsorbates' harmonic vibrations. r²SCAN+rVV10, optB88-vdW and RPBE are single points on those. optB88-vdW is close kin to rev-vdW-DF2, so their agreement shows little. RPBE has no dispersion, and can leave a molecule unbound on those structures, which acts as a false barrier to its landing, so its kinetics means little for bulky precursors.", "network": "The steps were listed by rule: the loss of each ligand, the scissions of small fragments, chosen transfers of H and of ligands, and the ways to volatile products. A step outside that list may be faster. A metal complex or silane that any of our cycles doses is taken only in the pose in which it lands, even where a step makes it on the face. Some have a form that is lower by 0.2 to about 2 eV, so such a step can be far too slow. No step here joins C* to C2*, which can matter. ", "rates": "Harmonic transition-state theory, on the adsorbates' own modes less a saddle's lowest, with those under 50 cm⁻¹ raised to that, and ideal gases with their full entropy. There's no tunnelling, and equivalent paths count once. Diffusion and a molecule's landing in its adsorbed state are assumed to have no barrier. An atom joins or leaves a solid, with no barrier, as a bare adatom. On a flat face a lone one usually lies well above the solid, so the last ligand may leave more easily at a real step or island. A metal atom can also do so with one of the face's O, as at a kink, and in a further run with one halogen. Either can give etching, which may or may not be real. Where DFT's layers of a compound film's own elements, or of Al or Zn, gather into islands, atoms also pass straight between those and the solids, which can speed etching as well as growth, though a step's values are a lone adatom's. Other atoms first have to leave theirs.", "simulation": "Our own mean-field rate equations, with 15 sites a nm² and nothing fitted to measurements, ran from the clean face for up to 100 cycles. Residues can go on building up for thousands, so even a growth that isn't marked as still changing may later fall, or stop. By-products never return, one with a metal, Si or B but no C or H leaves no faster than its vapour pressure in that functional allows (where it isn't also a reactant, and the calculated solids and 100 Pa of O2 can make it up; RPBE's is often many powers of ten above the others', and can give false etching), and the face keeps its structure. In a cycle, residues stay on top and block the face, and a solid that their chemical potentials favour is only noted. The precursor was also run by itself, on the steps that all its cycles on this face share, and once more with its metal's carbides, nitrides, oxides and phosphides free to grow and one atomic layer of the film within reach. Any carbon of its own can also become graphite, with no barrier, in a third such run, and in no other. In those three its own O, and its N except on a nitride, are crowded as its other fragments are. No other solid has a surface of its own, so the model can miss the growth of an oxide that ends a real window. The cycles ended sooner only where they repeated exactly, or were very slow to integrate. Any others are marked as still changing if their deposit varied by over 5% plus 0.005 atoms a nm² in the last 30, unless they swing. A swing's mean can depend on the time steps. Bare foreign adatoms that are under 1e-20 a site name no solid, unless the face also holds islands of them, or bare carbon chains.", "crowding": "A fragment's binding weakens as in DFT's layers of it, or of one with the same two or more atoms other than H, and steeply beyond the densest, which a small cell can make too sharp for a large ligand. Any other, and NH3, is raised by the layer's spreading pressure times its van der Waals footprint, and if it's volatile by at most its binding. Any attraction in DFT's layers is left out, unless single atoms gather into islands. A gas with a calculated vapour pressure counts as volatile above 1e-4 Pa, a sharp switch that can itself start or stop the growth. Only this cycle's own layers lend their curves, so another cycle on this face may crowd the same fragment differently. A molecule that may lie on top of the layer takes almost no room, so one that evaporates slowly can pile up past a layer. A metal complex's saddle is raised as its reactants are, and any other by the mean of its two sides. There are no hydrogen bonds between unlike species, so NH3 and H2O are hindered too much. In 5678 of our rev-vdW-DF2 calculations of a fragment or a saddle in a layer of another, made after this rule was chosen, the mean rise was 0.52 eV, and 0.80 eV by this rule, whose mean error was 0.50 eV (77% of the rises' mean size). 40% of those layers were of O, CO, Cl or F, and 75% on pure metals. A full layer can jam, since a step's products need their whole size in it, which can give a false lack of growth. Growth can be very sensitive to those sizes: making one residue 7% smaller cut one cycle's a hundredfold, and giving fragments that differ only in H their own sizes, in place of one, moved some onsets by over 200 K, in several functionals alike. The model also assumes that H crowds only H, that bare metal atoms crowd only each other, that a co-reactant's own O, N, halogen, Si, B, Al or Zn species crowd only each other (but for O beside a halide or oxide precursor), and that all the rest crowd each other. In DFT's layers those groups do crowd each other. The assumption stands in for a real layer's defects and for reactions on top of it, so the groups' amounts can add up to more than a real face holds. One further run has a single group."}, "checks_against_measurements": ["This model missed our pass mark against published processes (70% of each outcome right, and temperatures within 50 K, better than guessing their median and 75% in order). So did an earlier version, whose cases guided its changes. It ran at its own doses, on flat faces, and is fitted to no case, but wasn't built blind to any. Growth counted, self-limited or not, at any temperature that the paper tried, unless one foreign solid stayed favoured. The figures are rev-vdW-DF2's. Its new cases are too few for a pass. Of 6 processes that grew the metal, it grew it in 3, but all of those are just old cases with one more dose. In 6 that grew an oxide or a nitride, it grew no metal, but nothing else either. For 7 precursors, its temperatures of decomposition were a mean 219 K from the published ones (42% of the absolute temperature; +162 K with its sign), or 120 K (23%; +40 K) if their carbon can become graphite, against 85 K for guessing their median. Many of the published ones are only upper bounds, and one is disputed. On the old cases, which are no test of the changes, it grew the metal in 19 of the 24 that did (RPBE in 4, and rev-vdW-DF2 in 2 if every adsorbate crowds every other), and wrongly in 3 of the 11 that didn't. It was off by 78 K (16%; +58 K) in 18 lowest reported temperatures of growth, against 47 K for guessing, and by 267 K (50%; +255 K) in 8 of decomposition, or 126 K (24%; +37 K) with graphite, against 86 K. Temperatures outside 50 to 650 °C count as those ends, and without graphite 9 of the 15 precursors didn't decompose below 650 °C. Most of the processes that grew the metal burn the ligands of Ru, Rh or Ir, and none confirms the model's growth from a chloride, or of a silicide or an aluminide.", "Against the tabulated enthalpies of 26 whole reactions of 12 precursors (halides, carbonyls and RuO₄), for each molecule of precursor, the mean absolute error was 1.57 eV (47% of the mean size) in rev-vdW-DF2, 1.59 (47%) in r²SCAN+rVV10, 1.94 (57%) in optB88-vdW and 1.76 (52%) in RPBE. Every one was too far uphill in every method, so the methods' spread doesn't show this error. VASP repeated three of them in all but RPBE, and was a further 0.05 to 0.36 eV uphill (2% to 13% of the error). In rev-vdW-DF2, 93 differences between them of over 0.3 eV (5.1 on average) were 15% off, and 95% had the right sign. So rev-vdW-DF2 missed our pass mark (0.5 eV and 15%). For 3 that burn two precursors' ligands, the mean absolute error was 5.53 eV (8.9% of the mean size) in rev-vdW-DF2, 4.46 (7.1%) in r²SCAN+rVV10, 5.67 (9.1%) in optB88-vdW and 4.88 (7.8%) in RPBE. So rev-vdW-DF2 missed our pass mark (the same).", "Against 15 barriers of small molecules on Ru, Rh, Ir and NiAl, derived from measurements (three are those of functionals that match molecular beams, one of them RPBE), the mean absolute error was 0.41 eV (46% of the mean size) in rev-vdW-DF2, 0.50 (55%) in r²SCAN+rVV10, 0.35 (39%) in optB88-vdW and 0.16 (18%) in RPBE. On average rev-vdW-DF2 put the 7 from the gas 0.56 eV (77%) too low, the 5 splittings on the surface 0.29 eV (31%) too low and the 3 recombinations 0.28 eV (22%) too high. In rev-vdW-DF2, 29 differences between them of over 0.2 eV (0.87 on average) were 58% off, and 86% had the right sign. So rev-vdW-DF2 missed our pass mark (0.2 eV and 25%, with differences under 50% off and 85% right in sign). RPBE met it. Trends between faces are barely tested. No measured case had a halogen, a precursor or a large ligand, or was on Mo or a silicide.", "Against 9 binding energies of H, O and small molecules on Ru, Rh and Ir, derived from measurements, the mean absolute error was 0.33 eV (29% of the mean size) in rev-vdW-DF2, 0.49 (43%) in r²SCAN+rVV10, 0.33 (29%) in optB88-vdW and 0.29 (25%) in RPBE. In rev-vdW-DF2, all of them were too strong. RPBE's error is mostly that of NH₃ and two alkanes, which it binds too weakly or not at all. In rev-vdW-DF2, 7 differences between them of over 0.2 eV (0.61 on average) were 25% off, and 100% had the right sign. So rev-vdW-DF2 missed our pass mark (0.2 eV and 25%, with differences under 50% off and 85% right in sign). Trends between faces are barely tested. No measured case had a halogen, a precursor or a large ligand, or was on Mo or a compound."], "this_network": {"fragments": 46, "steps": {"with a saddle": 81, "with no saddle on their lowest proposed path": 3, "with an estimated top": 2}, "layers": 10}, "how_steps_are_given": "Each functional's list is the reaction energy and the barrier (electronic, in eV), and log10 of the rate constant per second at 200, 300 and 400 °C. All are for the bare face, and count from reactants that lie apart, so crowding changes them. A rate is the constant times each reactant's coverage, and a landing's is for one site at its dose's pressure. The bonds and the prefactor are rev-vdW-DF2's, and the prefactor goes with the electronic barrier at 300 °C. The lists of fastest steps rank only scissions, chosen transfers and desorption, and not additions or most other reverse steps, which may be faster.", "cycle": {"simulation": "rev-vdW-DF2's at 75 °C", "outcome": "self-limited growth", "its last cycle's balance for each Ru atom, to two figures, without traces but with side reactions, which an endless supply of gas can make huge": "Ru(CO)5(g) + 4.2 CH3OH(g) + 3.4 O2(g) → Ru(s) + 6.9 CO2(g) + 2.3 CO(g) + 8.4 H2(g)", "route": "One closed route along that cycle's net flows, for one unit of Ru. Others run beside it, so its net reaction needn't be the balance. On balance this route takes up no CH3OH.", "net": {"reaction": "Ru(CO)5(g) + 5/2 O2(g) → Ru(s) + 5 CO2(g)", "electronic energy, and free energy at 200, 300 and 400 °C with each gas at 1 bar, in eV": {"rev-vdW-DF2": [-12.55, -12.9, -13.0, -13.1], "r²SCAN+rVV10": [-12.52, -12.87, -12.97, -13.07], "optB88-vdW": [-12.4, -12.75, -12.85, -12.94], "RPBE": [-12.13, -12.48, -12.57, -12.67]}, "agreement": "The functionals agree on the sign at 300 °C, where they differ by up to 0.43 eV, or 3% of its mean size.", "by_other_methods": {"about": "Enthalpy at 298 K, partly from measurement. The gases and the solid's free atoms are in each method, in Gaussians, with rev-vdW-DF2's vibrations. The atoms condense by their elements' measured enthalpies of sublimation (CRC Handbook, 2000), and a compound forms from its elements in rev-vdW-DF2. It has no spin–orbit coupling, whose lowering of a heavy atom would put deposition further downhill. No rate or simulation uses it. Against the tabulated enthalpies of 12 reductions of gaseous halides and oxides by H₂, the mean absolute error was 0.46 eV (20% of the mean size) in ωB97M-V, 0.55 (23%) in ωB97M(2) and 0.35 (15%) in CCSD(T). So ωB97M-V missed our pass mark (0.5 eV and 15%). On the 26 reactions by which the slabs' methods were checked, the mean absolute error was 0.72 eV (21% of the mean size) in ωB97M-V, 0.85 (25%) in ωB97M(2) and 0.32 (9.4%) in CCSD(T). On the 3 that burn ligands, the mean absolute error was 1.68 eV (2.7% of the mean size) in ωB97M-V, 1.68 (2.7%) in ωB97M(2) and 0.32 (2.1%) in CCSD(T) (on the 1 that gave a value). No scored case had Rh or Ir.", "enthalpy_at_25_°C_eV": {"CCSD(T)": -12.56, "ωB97M-V": -13.02, "ωB97M(2)": -12.22}}}, "doses": [{"dose": "Ru(CO)5", "sum": "Ru(CO)5(g) → Ru(CO)5*", "steps": [{"step": "Ru(CO)5(g) → Ru(CO)5*", "rev-vdW-DF2": [-4.55, 0.0, 3.7, 3.7, 3.6], "r²SCAN+rVV10": [-5.32, 0.0, 3.7, 3.7, 3.6], "optB88-vdW": [-4.32, 0.0, 3.7, 3.7, 3.6], "RPBE": [-2.15, 0.0, 3.7, 3.7, 3.6]}]}, {"dose": "O2", "sum": "Ru(CO)5* + 5/2 O2(g) → Ru(s) + 5 CO2(g)", "steps": [{"step": "Ru(CO)5* → Ru(CO)4* + CO*, with no saddle by assumption", "note": "Many starts of Ru(CO)5* fell apart as they relaxed on the learned potential PET-MAD, so the simulation lets it split and rejoin with no saddle, beside any path that has one. DFT didn't test that.", "reaction_energy_eV": {"rev-vdW-DF2": -0.22, "r²SCAN+rVV10": -0.18, "optB88-vdW": -0.19, "RPBE": -0.45}}, {"step": "Ru(CO)4* → Ru(CO)3* + CO*", "rev-vdW-DF2": [-0.49, 0.24, 11.0, 11.5, 11.9], "r²SCAN+rVV10": [-0.46, 0.36, 9.8, 10.5, 11.0], "optB88-vdW": [-0.59, 0.1, 12.5, 12.8, 12.9], "RPBE": [-0.72, 0.0, 13.0, 13.1, 13.1], "bonds_at_the_saddle": "Ru–O 2.75 Å", "log10_prefactor": 13.6}, {"step": "Ru(CO)3* → Ru(CO)2* + CO*", "note": "Its top isn't a converged saddle, but is held where a learned potential's was.", "rev-vdW-DF2": [-0.11, 0.21, 11.0, 11.3, 11.6], "r²SCAN+rVV10": [-0.18, 0.24, 10.7, 11.1, 11.4], "optB88-vdW": [-0.08, 0.23, 10.8, 11.2, 11.5], "RPBE": [-0.05, 0.26, 10.4, 10.9, 11.2], "log10_prefactor": 13.2}, {"step": "Ru(CO)2* → Ru(CO)* + CO*", "rev-vdW-DF2": [0.18, 0.41, 9.1, 9.9, 10.5], "r²SCAN+rVV10": [0.25, 0.51, 8.0, 9.0, 9.7], "optB88-vdW": [0.07, 0.33, 10.0, 10.6, 11.1], "RPBE": [-0.23, 0.13, 12.1, 12.4, 12.6], "bonds_at_the_saddle": "Ru–O 3.27 Å", "log10_prefactor": 13.5}, {"step": "Ru(CO)* → Ru* + CO*", "rev-vdW-DF2": [-0.19, 0.27, 10.0, 10.5, 10.9], "r²SCAN+rVV10": [-0.21, 0.27, 9.9, 10.5, 10.8], "optB88-vdW": [-0.22, 0.26, 10.1, 10.5, 10.9], "RPBE": [-0.22, 0.31, 9.6, 10.2, 10.6], "bonds_at_the_saddle": "Ru–C 2.84 Å", "log10_prefactor": 12.9}, {"step": "O2(g) → O2*", "times": "5/2", "rev-vdW-DF2": [-1.0, 0.0, 5.2, 5.1, 5.1], "r²SCAN+rVV10": [-0.82, 0.0, 5.2, 5.1, 5.1], "optB88-vdW": [-1.02, 0.0, 5.2, 5.1, 5.1], "RPBE": [-0.36, 0.0, 5.2, 5.0, 4.7]}, {"step": "O2* → 2 O*, with no saddle by assumption", "times": "5/2", "note": "Many starts of O2* fell apart as they relaxed on the learned potential PET-MAD, so the simulation lets it split and rejoin with no saddle, beside any path that has one. DFT didn't test that.", "reaction_energy_eV": {"rev-vdW-DF2": -5.12, "r²SCAN+rVV10": -5.59, "optB88-vdW": -5.11, "RPBE": -4.73}}, {"step": "CO* + O* → CO2*", "times": "5", "rev-vdW-DF2": [1.39, 1.67, -4.9, -1.8, 0.4], "r²SCAN+rVV10": [1.45, 1.85, -6.7, -3.3, -0.9], "optB88-vdW": [1.46, 1.68, -5.0, -1.9, 0.3], "RPBE": [1.5, 1.68, -4.9, -1.8, 0.3], "bonds_at_the_saddle": "O–C 1.69 Å", "log10_prefactor": 12.9}, {"step": "CO2* → CO2(g)", "times": "5", "rev-vdW-DF2": [0.5, 0.5, 10.9, 11.8, 12.4], "r²SCAN+rVV10": [0.74, 0.74, 8.3, 9.7, 10.6], "optB88-vdW": [0.45, 0.45, 11.4, 12.2, 12.8], "RPBE": [-0.37, 0.0, 13.0, 13.1, 13.1], "log10_prefactor": 16.2}, {"step": "Ru* → Ru(s)", "reaction_energy_eV": {"rev-vdW-DF2": -1.34, "r²SCAN+rVV10": -1.37, "optB88-vdW": -1.26, "RPBE": -1.24}}]}]}, "competing_reactions": {"fastest_steps_of_each_reactant_and_ligand": {"Ru(CO)5*": [{"step": "Ru(CO)5* → Ru(CO)4* + CO*", "rev-vdW-DF2": [-0.22, 0.04, 12.5, 12.6, 12.6], "r²SCAN+rVV10": [-0.18, 0.08, 12.0, 12.2, 12.3], "optB88-vdW": [-0.19, 0.01, 12.8, 12.8, 12.8], "RPBE": [-0.45, 0.0, 13.0, 13.1, 13.1], "bonds_at_the_saddle": "Ru–O 2.89 Å", "log10_prefactor": 12.9}, {"step": "Ru(CO)5* + O* → Ru(CO)4* + CO2*", "note": "Its top isn't a converged saddle, but is held where a learned potential's was.", "rev-vdW-DF2": [1.17, 1.5, -4.0, -1.2, 0.8], "r²SCAN+rVV10": [1.27, 1.69, -6.1, -2.9, -0.7], "optB88-vdW": [1.26, 1.51, -4.1, -1.3, 0.7], "RPBE": [1.04, 1.25, -1.4, 0.9, 2.6], "log10_prefactor": 12.0}, {"step": "Ru(CO)5* → Ru(CO)5(g)", "rev-vdW-DF2": [4.55, 4.55, -28.8, -20.4, -14.5], "r²SCAN+rVV10": [5.32, 5.32, -37.0, -27.1, -20.2], "optB88-vdW": [4.32, 4.32, -26.4, -18.4, -12.8], "RPBE": [2.15, 2.15, -3.3, 0.7, 3.5], "log10_prefactor": 19.6}], "O2*": [{"step": "O2* → 2 O*", "note": "Its lowest proposed path had no saddle. Any further barrier is the height of a pose on that path over the lowest one.", "rev-vdW-DF2": [-5.12, 0.0, 13.0, 13.1, 13.1], "r²SCAN+rVV10": [-5.59, 0.0, 13.0, 13.1, 13.1], "optB88-vdW": [-5.11, 0.0, 13.0, 13.1, 13.1], "RPBE": [-4.73, 0.0, 13.0, 13.1, 13.1], "log10_prefactor": 13.1}, {"step": "O2* → O2(g)", "rev-vdW-DF2": [1.0, 1.0, 5.8, 7.5, 8.7], "r²SCAN+rVV10": [0.82, 0.82, 7.7, 9.1, 10.1], "optB88-vdW": [1.02, 1.02, 5.5, 7.3, 8.5], "RPBE": [0.36, 0.36, 12.6, 13.1, 13.1], "log10_prefactor": 16.3}], "CH3OH*": [{"step": "CH3OH* → CH3OH(g)", "rev-vdW-DF2": [0.76, 0.76, 8.6, 9.8, 10.7], "r²SCAN+rVV10": [0.92, 0.92, 6.9, 8.5, 9.5], "optB88-vdW": [0.78, 0.78, 8.4, 9.6, 10.5], "RPBE": [0.12, 0.12, 13.0, 13.1, 13.1], "log10_prefactor": 16.5}, {"step": "CH3OH* → CH3O* + H*", "rev-vdW-DF2": [-0.69, 0.74, 7.1, 8.1, 8.8], "r²SCAN+rVV10": [-0.77, 0.8, 6.4, 7.5, 8.3], "optB88-vdW": [-0.65, 0.78, 6.6, 7.7, 8.5], "RPBE": [-0.46, 0.84, 6.0, 7.2, 8.0], "bonds_at_the_saddle": "O–H 1.43 Å", "log10_prefactor": 14.6}, {"step": "CH3OH* → CH2OH* + H*", "rev-vdW-DF2": [-0.25, 0.66, 6.6, 7.5, 8.2], "r²SCAN+rVV10": [-0.35, 0.64, 6.7, 7.6, 8.3], "optB88-vdW": [-0.1, 0.77, 5.3, 6.5, 7.3], "RPBE": [0.07, 0.88, 4.2, 5.5, 6.5], "bonds_at_the_saddle": "C–H 1.50 Å", "log10_prefactor": 13.3}], "CO*": [{"step": "CO* → CO(g)", "rev-vdW-DF2": [2.03, 2.03, -5.3, -1.7, 0.8], "r²SCAN+rVV10": [2.22, 2.22, -7.3, -3.4, -0.6], "optB88-vdW": [1.99, 1.99, -4.8, -1.3, 1.1], "RPBE": [1.65, 1.65, -1.2, 1.7, 3.7], "log10_prefactor": 16.2}, {"step": "CO* → C* + O*", "rev-vdW-DF2": [-0.25, 2.03, -8.7, -5.1, -2.5], "r²SCAN+rVV10": [-0.44, 2.07, -9.1, -5.4, -2.8], "optB88-vdW": [-0.18, 2.13, -9.8, -5.9, -3.2], "RPBE": [0.21, 2.42, -12.9, -8.5, -5.4], "bonds_at_the_saddle": "C–O 1.77 Å", "log10_prefactor": 12.8}]}, "the_precursor_alone": {"about": "One dose and purge of the precursor on the clean face at 400 °C, in rev-vdW-DF2's simulation.", "gases_given_off_less_taken_up_per_nm2": {"CO(g)": 650000, "Ru(CO)5(g)": -130000}, "left_on_each_nm2": {}, "one_of_its_routes": "Ru(CO)5(g) → Ru(s) + 5 CO(g)", "steps": [{"step": "Ru(CO)5(g) → Ru(CO)5*", "values": "as above"}, {"step": "Ru(CO)5* → Ru(CO)4* + CO*, with no saddle by assumption", "values": "as above"}, {"step": "Ru(CO)4* → Ru(CO)3* + CO*", "values": "as above"}, {"step": "Ru(CO)3* → Ru(CO)2* + CO*", "values": "as above"}, {"step": "Ru(CO)2* → Ru(CO)* + CO*", "values": "as above"}, {"step": "Ru(CO)* → Ru* + CO*", "values": "as above"}, {"step": "CO* → CO(g)", "times": "5", "values": "as above"}, {"step": "Ru* → Ru(s)", "values": "as above"}]}, "by_thermodynamics": {"about": "Each reactant's most favourable overall reaction by itself or with the film, whatever its rate, among the calculated solids and this network's gases, by rev-vdW-DF2's free energy at 300 °C.", "Ru(CO)5": {"reaction": "Ru(CO)5(g) → Ru(s) + 5/2 C(s) + 5/2 CO2(g)", "electronic energy, and free energy at 200, 300 and 400 °C with each gas at 1 bar, in eV": {"rev-vdW-DF2": [-2.92, -3.33, -3.42, -3.5], "r²SCAN+rVV10": [-3.01, -3.42, -3.51, -3.6], "optB88-vdW": [-2.74, -3.15, -3.24, -3.33], "RPBE": [-2.17, -2.57, -2.67, -2.75]}, "agreement": "The functionals agree on the sign at 300 °C, where they differ by up to 0.84 eV, or 26% of its mean size."}, "O2": {"reaction": "Ru(s) + O2(g) → RuO2(s)", "electronic energy, and free energy at 200, 300 and 400 °C with each gas at 1 bar, in eV": {"rev-vdW-DF2": [-3.52, -2.56, -2.37, -2.18], "r²SCAN+rVV10": [-3.73, -2.77, -2.58, -2.4], "optB88-vdW": [-3.79, -2.83, -2.64, -2.45], "RPBE": [-2.5, -1.54, -1.35, -1.16]}, "agreement": "The functionals agree on the sign at 300 °C, where they differ by up to 1.29 eV, or 58% of its mean size."}, "CH3OH": {"reaction": "CH3OH(g) → 1/4 CO2(g) + 3/4 CH4(g) + 1/2 H2O(g)", "electronic energy, and free energy at 200, 300 and 400 °C with each gas at 1 bar, in eV": {"rev-vdW-DF2": [-0.68, -0.99, -1.04, -1.09], "r²SCAN+rVV10": [-0.7, -1.01, -1.06, -1.11], "optB88-vdW": [-0.68, -0.99, -1.04, -1.1], "RPBE": [-0.78, -1.09, -1.15, -1.2]}, "agreement": "The functionals agree on the sign at 300 °C, where they differ by up to 0.11 eV, or 10% of its mean size."}}, "decomposition_in_the_gas": {"method": "Single points in Gaussian bases in our DFT code, on PBE0-D3(BJ) structures, for the single steps that a search with the learned potential OrbMol-v2 found likeliest. Saddles have transition-state theory's rates, and bonds that break without one a ceiling, from rejoining at every collision. The rates are for 10 Pa of the vapour in 100 Pa of N2, and are forward ones alone, so less is lost where the products rejoin. Surfaces, chains and routes of several steps aren't counted, and can be far faster. Against 5 measured rates of silanes' and aluminium alkyls' eliminations at high pressure, the rates were off by a mean factor of 18.1 in ωB97M-V, 19.8 in PBE0-D3(BJ) and 86.0 in r²SCAN-D4. As free-energy barriers, in ωB97M-V, 8 differences between them of over 0.2 eV (0.68 on average) were 29% off, and 100% had the right sign. So ωB97M-V missed our pass mark (tenfold, with differences under 50% off and 85% right in sign). No transition metal's rate was checked, nor the slowing at low pressure. These rates aren't in the simulation.", "Ru(CO)5": {"fastest_at_400_°C": "Ru(CO)5 → Ru(CO)4 + CO", "log10 of a ceiling on the calculated channels' forward rate per second at 200, 300 and 400 °C": {"ωB97M-V": [3.6, 5.0, 5.8], "PBE0-D3(BJ)": [2.6, 4.4, 5.4], "r²SCAN-D4": [2.2, 4.2, 5.2], "ωB97M(2)": [2.8, 4.5, 5.4], "CCSD(T)": [3.7, 5.1, 5.8]}}, "O2": {"fastest_at_400_°C": "O2 → 2 O", "log10 of a ceiling on the calculated channels' forward rate per second at 200, 300 and 400 °C": {"ωB97M-V": [-48.3, -38.7, -32.0], "PBE0-D3(BJ)": [-49.1, -39.4, -32.5], "r²SCAN-D4": [-51.4, -41.2, -34.1], "ωB97M(2)": [-47.9, -38.4, -31.7], "CCSD(T)": [-45.8, -36.6, -30.2]}}, "CH3OH": {"fastest_at_400_°C": "CH3OH → CH3 + OH", "log10 of a ceiling on the calculated channels' forward rate per second at 200, 300 and 400 °C": {"ωB97M-V": [-27.2, -20.1, -15.0], "PBE0-D3(BJ)": [-26.3, -19.3, -14.4], "r²SCAN-D4": [-24.5, -17.9, -13.2], "ωB97M(2)": [-27.5, -20.3, -15.2], "CCSD(T)": [-26.8, -19.7, -14.8]}}}}, "simulated_growth": {"about": "Simulated every 25 °C. Growth is the metal's atoms a nm² in the last cycle, and counts from 0.15. It's unlimited, as in chemical vapour deposition, if it's over 30 or if a dose of the precursor by itself still deposits over a quarter as much after 200 to 1,900 s of it, on the shared steps, which lack any traps or routes that this cycle's add. That deposit may then still be changing, by tenfold or more. What one reactant deposits otherwise is named at about that share, and etching is a net loss of the metal. Such rates assume an endless supply of gas. Self-limited growth needn't be saturated, since the cycle may clear the residues that stop a reactant by itself. A window is where growth is self-limited, the metal's share of the deposit is within 9 at.% of the film's, the precursor doesn't go on depositing with its residues, and no foreign solid is named. One is named only if it's favoured at the end of every dose (in unlimited growth, of the precursor's), among the elements and the incomplete set of compounds, nearly all binary, that were calculated. The face also has to hold over one atom a nm² of each of its foreign elements, even if only in whole ligands, so a solid may be favoured within a window too. Of several, the one that gains most for each of its atoms is named, though another may be more stable. All four functionals put every checked deposition from a halide, a carbonyl or RuO4 too far uphill, by about half of its enthalpy's mean size, so a lack of growth, or etching, may be false even where they agree.", "doubt": "The precursor's carbon has no sink in the model's main runs, so any that stays shuts the face, and limits the growth by assumption. A lack of deposition by the precursor alone, or a window's upper end, is therefore no sign that it's stable. In the other limit, if its carbon can also become graphite with no barrier, which may be too easy, the precursor alone first goes on depositing at 75 °C in rev-vdW-DF2. Only bare C atoms and chains become graphite, so any other fragments can jam the face, and delay that by over 100 K. RuO2 leaves as fast as its vapour pressure in the model allows at 500 °C in RPBE. That rate is an upper bound, and the pressure can be several powers of ten off, so any etching, onset or end of growth there is unsure. Whether rev-vdW-DF2 has a window rests on which adsorbates are assumed to crowd each other.", "rev-vdW-DF2": {"outcomes": {"50 to 75 °C": "self-limited growth", "100 to 650 °C": "unlimited growth, with solid C favoured"}, "°C": [100, 150, 200, 250, 300, 350, 400], "Ru in a cycle": [3.3, 57, 1500, 20000, 120000, 140000, 130000], "Ru from the precursor alone, with no sink for its carbon": [3.2, 57, 1500, 20000, 130000, 140000, 130000], "Ru from the precursor alone, if its residues can form solids, and its carbon graphite, with no barrier": [3.2, 57, 1500, 20000, 130000, 140000, 130000], "C left in broken ligands by its first dose": [0, 0, 0, 0, 0, 0, 0]}, "r²SCAN+rVV10": {"outcomes": {"50 °C": "self-limited growth, with solid RuO2 favoured", "75 to 125 °C": "self-limited growth", "150 to 650 °C": "unlimited growth, with solid C favoured"}, "°C": [100, 150, 200, 250, 300, 350, 400], "Ru in a cycle": [3.2, 5.2, 100, 2000, 22000, 130000, 130000], "Ru from the precursor alone, with no sink for its carbon": [0.066, 5.2, 100, 2000, 22000, 130000, 130000], "Ru from the precursor alone, if its residues can form solids, and its carbon graphite, with no barrier": [0.066, 5.2, 100, 2000, 22000, 130000, 130000], "C left in broken ligands by its first dose": [0, 0, 0, 0, 0, 0, 0.009]}, "optB88-vdW": {"outcomes": {"50 °C": "self-limited growth", "75 °C": "unlimited growth", "100 to 650 °C": "unlimited growth, with solid C favoured"}, "°C": [100, 150, 200, 250, 300, 350, 400], "Ru in a cycle": [5.9, 210, 4700, 50000, 140000, 140000, 130000], "Ru from the precursor alone, with no sink for its carbon": [5.5, 210, 4700, 50000, 140000, 140000, 130000], "Ru from the precursor alone, if its residues can form solids, and its carbon graphite, with no barrier": [5.5, 210, 4700, 50000, 140000, 140000, 130000], "C left in broken ligands by its first dose": [0, 0, 0, 0, 0, 0, 0]}, "RPBE": {"outcomes": {"50 to 650 °C": "unlimited growth"}, "°C": [100, 150, 200, 250, 300, 350, 400], "Ru in a cycle": [770, 16000, 130000, 150000, 140000, 140000, 130000], "Ru from the precursor alone, with no sink for its carbon": [770, 15000, 130000, 150000, 140000, 140000, 130000], "Ru from the precursor alone, if its residues can form solids, and its carbon graphite, with no barrier": [770, 15000, 130000, 150000, 140000, 140000, 130000], "C left in broken ligands by its first dose": [0, 0, 0, 0, 0, 0, 0]}, "rev-vdW-DF2, if every adsorbate crowds every other": {"50 to 500 °C": "no growth of Ru, with solid RuO2 favoured", "525 to 650 °C": "unlimited growth, with solid C favoured"}}, "one_simulated_cycle": {"about": "Cycle 3 of rev-vdW-DF2's simulation at 75 °C, on each nm². Only the largest amounts are given.", "doses": [{"dose": "Ru(CO)5", "gases_given_off_less_taken_up": {"CO(g)": 6.6, "Ru(CO)5(g)": -2.8, "CO2(g)": 1.7, "H2(g)": 0.44}, "left_after_its_purge": {"O*": 10, "H*": 4.0, "CO*": 3.0, "Ru(CO)5*": 2.1, "Ru(CO)4*": 0.15}}, {"dose": "O2", "gases_given_off_less_taken_up": {"CO2(g)": 14, "O2(g)": -9.8, "H2(g)": 0.047}, "left_after_its_purge": {"O*": 16, "H*": 3.9}}, {"dose": "CH3OH", "gases_given_off_less_taken_up": {"H2(g)": 24, "CH3OH(g)": -12, "CO2(g)": 3.9}, "left_after_its_purge": {"O*": 12, "CO*": 8.1, "H*": 4.9}}]}, "simulated_window_up_to_400_°C": {"rev-vdW-DF2": "50 to 75 °C", "r²SCAN+rVV10": "75 to 125 °C", "optB88-vdW": "50 °C", "RPBE": "none", "agreement": "The functionals disagree on whether there is one.", "rev-vdW-DF2, if every adsorbate crowds every other": "none", "what the precursor's own deposition leaves of each window if its carbon can also become graphite with no barrier": {"rev-vdW-DF2": "50 to 75 °C", "r²SCAN+rVV10": "75 to 125 °C", "optB88-vdW": "50 °C"}, "solids_within_a_cycle": "At 75 °C rev-vdW-DF2 favours solid RuO2 after O2, by 0.86 eV an atom. The model keeps such atoms on top, for another dose to remove, so a real film may be less pure, or that solid.", "self-limited growth, without the window's other conditions": {"rev-vdW-DF2": "50 to 75 °C", "r²SCAN+rVV10": "50 to 125 °C", "optB88-vdW": "50 °C", "RPBE": "none"}}}